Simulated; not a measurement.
{"title": "Selective deposition: the packing of a layer of HCOOH [formic acid] on bare Cu(111)", "series": [{"series": "Selective deposition: a layer of HCOOH [formic acid] on each surface", "what_changes": "the surface"}, {"series": "Selective deposition: a layer of each inhibitor on bare Cu(111)", "what_changes": "the inhibitor"}], "layer": "a layer of CHO₂ from HCOOH, held by O–Cu bonds", "equation": "HCOOH → CHO₂* + ½ H₂", "notation": "A star marks what is bound to the surface.", "method": {"slab": "The slab was cut from the bulk crystal, with 4 atomic layers. The lowest 2 are held at the bulk's places. Its pattern was then repeated in a wider cell. For this record DFT relaxed all but the 54 held atoms of the slab's 108 (Cu₁₀₈), in a periodic cell of 13.08 by 13.08 Å at 120° (1.48 nm²) that is 22.5 Å high.", "dft": "Plane-wave PAW DFT, with a cutoff of 540 eV (around which the plane waves fade out), a 2×2 mesh of k-points shifted from Γ by 0.5 and 0.5 of a step, Gaussian smearing of 0.2 eV and a dipole correction. Each gas is one molecule in a box, at the same cutoff. Structures were converged on r²SCAN+rVV10's own forces, nearly always to 0.04 eV/Å, and to 0.1 unless a doubt says otherwise, by our optimiser, in which a learned potential only chooses the next point. Each energy is then a single point with a search for lower electronic states, magnetic ones included. The values in optB88-vdW, rev-vdW-DF2 and RPBE are such single points on r²SCAN+rVV10's structures, and not those methods' own minima or saddles. RPBE has no dispersion term, so can put a state that dispersion binds, as it does a large adsorbed molecule, far too high.", "form": "Its form is the product of a first reaction on the clean face: scission of its O–H bond. Our rule on r²SCAN+rVV10's rates picked it as the likeliest to last, of the forms that were calculated. The hydrogen that it leaves on the face is taken to go as H₂, with no barrier calculated. The fragment may well go on to lose more, which this layer leaves out.", "search": "Molecules were added one at a time, from 1077 starts in all, which the potential PET-MAD (PET-MAD-S 1.6, learned from r²SCAN without spin), with D3(BJ) added, relaxed and ranked. The molecules could change their sites, and evenly spaced starts were tried too. The best were also annealed from 450 K with a second learned potential. At each listed coverage DFT took a few steps from the best few of each search, and relaxed the lowest. A lower packing may exist."}, "known_errors": ["This method's transition states missed our check against measurements: r²SCAN+rVV10 put 18 of 19, mostly of small molecules on silicon and metals, lower against the gas than experiments do, and was off by 0.38 eV on average (76% of their mean size, or 3.7 decades in a rate at 250 °C), and rev-vdW-DF2 by 0.30 eV (59%). A second check judged r²SCAN+rVV10's mean errors by pass marks that we fixed beforehand. Its measurements are mostly of small molecules, and its desorptions mostly of weakly bound ones, near 200 K. The 55 free-energy barriers to desorption from metals were 22% off, mostly too high, which passes, but is no better than guessing one value for all (rev-vdW-DF2 was 30% off, mostly too low, and misses). Without Au and Ag r²SCAN+rVV10's error is 32%, which would miss. The 31 on bare oxides and graphite were 18% off, which passes (rev-vdW-DF2 was 29% off, and misses). The 20 prefactors of desorption were 1.5 decades off, mostly too high, which only just passes, but is no better than guessing one value for all. The 16 free-energy barriers to a first reaction on metals were 26% off, mostly too low, which misses (rev-vdW-DF2 was 26% off, mostly too low, and misses). The 14 free-energy barriers to a layer's decomposition on metals were 51% off, mostly too high, which misses, and is no better than guessing one value for all (rev-vdW-DF2 was 50% off, and misses). The worst was four times too high, in a perfect layer that left its fragments no free site, and 3 more layers gave no value. The 10 chances that a precursor reacts at a collision were 4.2 decades off, too high in 8, which misses, and is no better than guessing one value for all (rev-vdW-DF2 was 4.0 decades off, too high in 8, and misses). About half of those references are our estimates from the dose that saturates a face, whereas the calculation is for its best site. The 12 chances that H₂ or CH₄ reacts at a collision with a metal were 1.6 decades off, too high in 12, which passes (rev-vdW-DF2 was 1.0 decades off, too high in 10, and passes). The 43 full layers' densities were 27% off, which misses. On metals the outcome was right for 42 of 43 molecules that react on heating, and 18 of 27 that leave whole, which misses. Another 5 of its slowest cases hadn't ended. No rate was checked for a precursor of Mo, Ru or Hf, on a native oxide, or for any precursor on a layer.", "Of 30 random early layers that were searched again, twice as hard and from another seed, 28 (nine on conductors) were compared in r²SCAN+rVV10, as the other two had since been given another form. The full layer's count changed in 10 (36%), by one molecule in seven and by two in three, so its density is rough. At the same coverage the mean energy of adding moved by 0.05 eV on average (4% of its mean size), either way. The first molecule's moved by over 0.1 eV in five, and by 0.69 eV (32%) at most.", "Every molecule takes one form, that of the first on the clean face, and counts only if it lies about as close to the face as that. Later reactions, such as further bonds to the face or cross-links, are left out, as are the barriers to adding each molecule. The cell holds a whole number of molecules, so the density comes in steps of 0.67 per nm². A real layer has disorder and gaps that so small a cell can't show.", "Energies are electronic ones, extrapolated to no smearing, with no zero-point, thermal or entropy terms and no spin–orbit coupling. They hold for this slab and coverage, and the slab's size wasn't varied for this case.", "These are calculated steps on ideal slabs, and no forecast of whether or where a film grows, even where the methods agree. A rule that we built on such steps called 22 of 50 published cases of selective deposition rightly (44%), where always saying “no selectivity” gets 25."], "coverages": {"about": "An energy of adding is the equation's, for each molecule that was added since the row before, and is negative where that is favourable. Heights are those of each molecule's top atom above the clean face's four highest heavy atoms. The hidden share and the widest opening (a circle's diameter) are of the molecules' van der Waals spheres, seen from straight above. The spacing is the mean distance to the nearest molecule's foot. Charges are Bader's, for each molecule's largest fragment. All but the energies are r²SCAN+rVV10's.", "in_order": [{"molecules": 0, "per_nm2": 0.0, "dipole_e_Å": 0.01, "work_function_eV": 4.95}, {"molecules": 1, "per_nm2": 0.7, "energy_of_adding_eV": {"r²SCAN+rVV10": -0.81, "rev-vdW-DF2": -0.52, "optB88-vdW": -0.62, "RPBE": 0.13}, "bonds_to_the_face": {"O–Cu": {"for_each_molecule": 2.0, "mean_Å": 1.98}}, "heights_Å": [3.7], "spacing_Å": 13.1, "hidden_share": 0.1, "widest_opening_Å": 10.7, "charge_e": -0.66, "dipole_e_Å": 0.11, "work_function_eV": 4.82}, {"molecules": 2, "per_nm2": 1.3, "bonds_to_the_face": {"O–Cu": {"for_each_molecule": 2.0, "mean_Å": 1.97}}, "heights_Å": [3.7, 3.7], "spacing_Å": 3.7, "hidden_share": 0.19, "widest_opening_Å": 9.1, "charge_e": -0.66, "dipole_e_Å": 0.2, "work_function_eV": 4.73}, {"molecules": 3, "per_nm2": 2.0, "bonds_to_the_face": {"O–Cu": {"for_each_molecule": 2.0, "mean_Å": 1.97}}, "heights_Å": [3.7, 3.7, 3.7], "spacing_Å": 3.8, "hidden_share": 0.28, "widest_opening_Å": 7.5, "charge_e": -0.65, "dipole_e_Å": 0.27, "work_function_eV": 4.64}, {"molecules": 4, "per_nm2": 2.7, "bonds_to_the_face": {"O–Cu": {"for_each_molecule": 2.0, "mean_Å": 1.97}}, "heights_Å": [3.7, 3.7, 3.7, 3.7], "spacing_Å": 3.8, "hidden_share": 0.38, "widest_opening_Å": 6.8, "charge_e": -0.64, "dipole_e_Å": 0.34, "work_function_eV": 4.55}, {"molecules": 6, "per_nm2": 4.0, "bonds_to_the_face": {"O–Cu": {"for_each_molecule": 2.2, "mean_Å": 2.0}}, "heights_Å": [3.5, 3.6, 3.7, 3.7, 3.7, 3.7], "spacing_Å": 3.8, "hidden_share": 0.57, "widest_opening_Å": 5.9, "charge_e": -0.65, "dipole_e_Å": 0.5, "work_function_eV": 4.34}, {"molecules": 7, "per_nm2": 4.7, "bonds_to_the_face": {"O–Cu": {"for_each_molecule": 2.1, "mean_Å": 2.0}}, "heights_Å": [3.5, 3.7, 3.7, 3.7, 3.7, 3.7, 3.7], "spacing_Å": 3.8, "hidden_share": 0.67, "widest_opening_Å": 3.9, "charge_e": -0.65, "dipole_e_Å": 0.53, "work_function_eV": 4.29}, {"molecules": 8, "per_nm2": 5.4, "bonds_to_the_face": {"O–Cu": {"for_each_molecule": 2.2, "mean_Å": 2.02}}, "heights_Å": [3.5, 3.6, 3.6, 3.7, 3.7, 3.7, 3.7, 3.7], "spacing_Å": 3.7, "hidden_share": 0.77, "widest_opening_Å": 1.8, "charge_e": -0.65, "dipole_e_Å": 0.63, "work_function_eV": 4.16}, {"molecules": 9, "per_nm2": 6.1, "bonds_to_the_face": {"O–Cu": {"for_each_molecule": 2.3, "mean_Å": 2.03}}, "heights_Å": [3.5, 3.5, 3.5, 3.6, 3.6, 3.6, 3.6, 3.6, 3.7], "spacing_Å": 3.7, "hidden_share": 0.85, "widest_opening_Å": 1.5, "charge_e": -0.64, "dipole_e_Å": 0.76, "work_function_eV": 4.0}, {"molecules": 10, "per_nm2": 6.7, "is": "the full layer", "bonds_to_the_face": {"O–Cu": {"for_each_molecule": 2.6, "mean_Å": 2.06}}, "heights_Å": [3.5, 3.5, 3.5, 3.5, 3.5, 3.5, 3.6, 3.6, 3.7, 3.7], "spacing_Å": 3.5, "hidden_share": 0.92, "widest_opening_Å": 0.9, "charge_e": -0.64, "dipole_e_Å": 0.85, "work_function_eV": 3.89}, {"molecules": 11, "per_nm2": 7.4, "is": "one more than the full layer", "bonds_to_the_face": {"O–Cu": {"for_each_molecule": 2.4, "mean_Å": 2.03}}, "heights_Å": [3.5, 3.5, 3.5, 3.5, 3.5, 3.6, 3.6, 3.6, 3.6, 3.6, 3.7], "spacing_Å": 3.2, "hidden_share": 0.96, "widest_opening_Å": 0.6, "charge_e": -0.63, "dipole_e_Å": 0.52, "work_function_eV": 4.3}]}, "full_layer": {"criterion": "By our own criterion the layer is full once further molecules would each gain over 0.5 eV less than the first, on average. That is the least limit that we use.", "molecules": 10, "per_nm2": 6.7, "count_by_each_method_among_the_listed_coverages": {"r²SCAN+rVV10": 10, "rev-vdW-DF2": 10, "optB88-vdW": 10, "RPBE": 8}}, "values": [{"quantity": "the energy of adding the first molecule", "eV": {"r²SCAN+rVV10": -0.81, "rev-vdW-DF2": -0.52, "optB88-vdW": -0.62, "RPBE": 0.13}, "agreement": "The slab's 3 methods with dispersion agree on the sign, and span 0.29 eV, or 36% of r²SCAN+rVV10's value. RPBE, without dispersion, has the opposite sign to r²SCAN+rVV10."}, {"quantity": "the mean energy of adding a molecule, up to the full layer", "eV": {"r²SCAN+rVV10": -0.83, "rev-vdW-DF2": -0.49, "optB88-vdW": -0.61, "RPBE": 0.38}, "agreement": "The slab's 3 methods with dispersion agree on the sign, and span 0.34 eV, or 41% of r²SCAN+rVV10's value. RPBE, without dispersion, has the opposite sign to r²SCAN+rVV10."}], "notes": ["On a 3×3 mesh of k-points, r²SCAN+rVV10 moves the first molecule's energy by -0.01 eV (1%).", "On a 3×3 mesh of k-points, r²SCAN+rVV10 moves the full layer's mean energy by +0.00 eV (0%)."], "structure": {"about": "The full layer as r²SCAN+rVV10 relaxed it, in Å, without the hydrogens on carbon. The vacuum lies along +z.", "cell_in_the_plane": [[13.08, 0.0], [-6.54, 11.33]], "molecules": ["O -5.73 7.37 14.13; C -5.22 8.41 14.59; O -4.70 9.35 13.91", "O -1.54 4.98 14.12; C -2.69 5.02 14.57; O -3.77 5.09 13.88", "O 6.11 4.51 13.83; C 6.80 3.71 14.55; O 7.51 2.78 14.13", "O 0.91 3.41 14.09; C 1.98 3.79 14.61; O 3.00 4.23 14.02", "O -0.33 0.49 13.84; C -1.03 1.29 14.55; O -1.74 2.22 14.12", "O 3.95 6.97 13.91; C 4.47 7.91 14.59; O 4.98 8.95 14.13", "O 2.79 0.74 14.03; C 3.81 1.18 14.62; O 4.87 1.58 14.10", "O 9.56 -0.11 13.87; C 8.49 -0.03 14.57; O 7.34 0.02 14.12", "O 0.94 6.33 14.13; C 1.09 7.43 14.71; O 1.12 8.57 14.18", "O -1.68 9.98 14.13; C -1.84 8.89 14.70; O -1.88 7.75 14.17"], "atoms_of_the_face_that_they_are_bonded_to": "Cu -1.43 5.02 12.15; Cu -1.54 2.51 12.14; Cu 0.70 3.70 12.15; Cu 2.89 4.95 12.15; Cu 0.70 1.22 12.13; Cu 5.09 3.76 12.12; Cu 7.18 5.01 12.07; Cu -5.77 10.01 12.12; Cu 2.90 0.04 12.15; Cu 5.09 1.29 12.15; Cu 7.32 2.47 12.15; Cu 9.40 3.78 12.11; Cu -3.67 8.79 12.12; Cu -1.49 10.05 12.17; Cu 7.22 -0.03 12.15; Cu 9.46 1.21 12.10; Cu -3.68 6.25 12.13; Cu -1.51 7.54 12.21; Cu 0.76 8.78 12.22; Cu 2.92 10.08 12.13; Cu 11.69 -0.02 12.07; Cu 0.74 6.26 12.18; Cu 2.92 7.54 12.12; Cu 5.10 8.85 12.12; Cu 5.02 6.31 12.12; Cu 7.22 7.47 12.13"}, "run_times": ["search for a layer's packing with the learned potential PET-MAD and D3(BJ), 13 runs (112 to 160 atoms): 202 to 777 s each on 32 vCPUs (AMD EPYC, Intel Xeon).", "r²SCAN+rVV10 relaxation, with the learned potential PET-MAD choosing the steps, 3 runs (108 to 144 atoms): 71 to 107 s each on 16 vCPUs (AMD EPYC).", "r²SCAN+rVV10 single point, with a search for lower electronic states, 13 runs (108 to 152 atoms): 798 to 1,432 s each on 16 vCPUs (AMD EPYC, Intel Xeon).", "anneals by molecular dynamics, and relaxations with a learned potential, and not DFT, 10 runs (112 to 152 atoms): 85 to 180 s each on one shared H100.", "r²SCAN+rVV10 start of a relaxation, with the learned potential PET-MAD choosing the steps, 49 runs (112 to 152 atoms): 87 to 542 s each on 16 vCPUs (AMD EPYC, Intel Xeon).", "r²SCAN+rVV10 relaxation of a molecule in the DFT code, with the learned potential PET-MAD choosing the steps, 2 runs (2 to 5 atoms): 11 to 34 s each on 8 vCPUs (AMD EPYC).", "r²SCAN+rVV10 single point of a molecule in the DFT code, with a search for lower electronic states, 2 runs (2 to 5 atoms): 18 to 20 s each on 8 vCPUs (AMD EPYC).", "search for a layer's weakest molecule with the learned potential PET-MAD and D3(BJ) (148 atoms): 63 s on 16 vCPUs (AMD EPYC).", "rev-vdW-DF2 single point, with a search for lower electronic states, 12 runs (108 to 152 atoms): 454 to 770 s each on 16 vCPUs (AMD EPYC, Intel Xeon).", "optB88-vdW single point, with a search for lower electronic states, 12 runs (108 to 152 atoms): 464 to 707 s each on 16 vCPUs (AMD EPYC, Intel Xeon).", "RPBE single point, with a search for lower electronic states, 12 runs (108 to 152 atoms): 465 to 745 s each on 16 vCPUs (AMD EPYC).", "rev-vdW-DF2 single point of a molecule in the DFT code, with a search for lower electronic states, 2 runs (2 to 5 atoms): 16 to 18 s each on 8 vCPUs (AMD EPYC).", "optB88-vdW single point of a molecule in the DFT code, with a search for lower electronic states, 2 runs (2 to 5 atoms): 16 to 17 s each on 8 vCPUs (AMD EPYC).", "RPBE single point of a molecule in the DFT code, with a search for lower electronic states, 2 runs (2 to 5 atoms): 9 s each on 8 vCPUs (AMD EPYC).", "r²SCAN+rVV10 single point, with a search for lower electronic states, 3 runs (108 to 148 atoms): 727 to 938 s each on 32 vCPUs (AMD EPYC, Intel Xeon)."]}